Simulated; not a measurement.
{"formula": "ZrTi2PdO", "space_group": "I4/mcm", "property": "relaxed structure and formation energy", "method": {"name": "r²SCAN", "program": "dft", "known_error": "On compounds other than oxides and halides in our tests, it missed measured formation enthalpies by 0.06 eV per atom and volumes by 1.6% on average. Its competing phases and elements may have used any of our builds. Put on one zero, their energies agreed within 0.13 meV per atom in nine of ten, but about one magnetic run in fifty ended in another state."}, "notes": ["A learned potential took the relaxation's first steps, and DFT finished it. No distortion of lower symmetry was looked for, except any that an order of spins or orbitals brings, so the crystal may be unstable against one.", "The hull is built from a list of measured and predicted phases of these elements, in the same method. Most of those were relaxed by a learned potential and then loosely by DFT, which in a few left the potential's cell as it was.", "In our tests the cohesive energies of 22 transition metals missed by 0.4 eV per atom on average, and a compound carries its elements' errors in proportion.", "The states at the Fermi level are averaged over about 0.1 eV.", "Our list of phases has no other structure of this formula, so none was compared."], "caution": "Some of these results are doubtful; see the notes after them.", "values": {"formation_energy_eV_per_atom": -1.448, "energy_above_hull_meV_per_atom": 15, "cohesive_energy_eV_per_atom": 5.85, "band_gap_eV": 0.0, "states_at_fermi_level_per_eV_per_atom": 0.59, "unenhanced_sommerfeld_coefficient_mJ_per_K2_per_mol_of_atoms": 1.39, "density_g_per_cm3": 6.98, "volume_Å3_per_atom": 14.71, "magnetic_order": "antiferromagnetic", "kind_of_order_is_decided_in_this_method": true, "net_moment_μB_per_formula_unit": 0.0, "dimensions_of_bonding": 3, "is_polar": false, "nearest_neighbours_Å": {"Ti–O": 2.06, "Zr–O": 2.31, "Ti–Pd": 2.74}, "neighbours": {"Zr": "2 O at 2.31 Å (180° apart), 4 Pd at 2.82 Å and 8 Ti at 3.10 Å", "Ti": "2 O at 2.06 Å (151° apart), 2 Pd at 2.74 Å, 5 Ti (4 at 2.92 and 1 at 2.96 Å) and 4 Zr at 3.10 Å", "Pd": "4 Ti at 2.74 Å and 4 Zr at 2.82 Å", "O": "4 Ti at 2.06 Å and 2 Zr at 2.31 Å [OTi₄Zr₂ octahedron]"}, "shortest_distances_of_other_pairs_Å": {"Zr–Zr": 3.99, "Pd–Pd": 3.99}, "lowest_mixture_of_other_formulas": [{"formula": "Ti2O", "space_group": "Pnnm", "share_of_atoms": 0.6, "formation_energy_eV_per_atom": -1.986, "structure_is_by_analogy": true}, {"formula": "ZrPd", "space_group": "Cmcm", "share_of_atoms": 0.4, "formation_energy_eV_per_atom": -0.68, "structure_is_from": "the Materials Project"}], "energy_above_that_mixture_meV_per_atom": 15}, "structure": {"cell": {"a": 5.645, "c": 9.234}, "sites": [["Zr", "4a", 0, 0, 0.25], ["Ti", "8h", 0.1852, 0.6852, 0], ["Pd", "4b", 0, 0.5, 0.25], ["O", "4c", 0, 0, 0]], "relaxed_in": "r²SCAN", "before_relaxation": {"source": "a calculated one, made by putting other elements into a structure from the Materials Project or the Crystallography Open Database and relaxing it with the learned potential PET-OMat", "space_group": "I4/mcm", "cell": {"a": 5.685, "c": 9.206}, "sites": [["Zr", "4a", 0, 0, 0.25], ["Ti", "8h", 0.1876, 0.6876, 0], ["Pd", "4b", 0, 0.5, 0.25], ["O", "4c", 0, 0, 0]]}}, "notes_on_the_results": {"notes": ["The formation energy is relative to ω-Zr (lower in r²SCAN than its usual form), ω-Ti (lower in r²SCAN than its usual form), fcc Pd (ferromagnetic in r²SCAN, unlike the real metal; the moments lower that metal by about 10 meV per Pd atom) and O₂ molecules.", "DFT often gives a metal weak moments that the real one lacks, so this one's may not be real."]}, "run_times": {"relaxation_and_ground_state": ["r²SCAN single point, 8 runs (10 atoms): from 8 s (256 k-points, spin-polarised, light settings) to 30 s (245 k-points, spin-polarised, light settings) on 4 vCPUs (AMD EPYC), summing to 2.5 min.", "r²SCAN single point, 5 runs (spin-polarised): from 11 s (20 atoms, 128 k-points, light settings) to 25 s (10 atoms, 245 k-points, light settings) on 16 vCPUs (AMD EPYC), summing to 86 s.", "r²SCAN relaxation, 3 runs (spin-polarised): from 13 s (10 atoms, 245 k-points, 4 steps) to 23 s (10 atoms, 245 k-points, 5 steps) on 16 vCPUs (AMD EPYC), summing to 56 s.", "r²SCAN single point with band energies (20 atoms, 300 k-points, bands at 97 k-points, spin-polarised): 45 s on 16 vCPUs (AMD EPYC).", "Together these used 60 vCPU-minutes."]}}